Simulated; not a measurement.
{"formula": "AgZn2AlTe4", "space_group": "I-42m", "property": "point defect", "of": {"defect": "Zn vacancy"}, "method": {"name": "HSE06 supercell at one k-point, with the atoms held where r²SCAN+rVV10 left them after a search in PBEsol, and corrected for its size", "program": "VASP 6.6.1, with our DFT code for the band gap and the permittivities, and pydefect 0.10.1 for the correction", "known_error": "This sort of defect wasn't checked systematically, but donors' levels deeper than 0.1 eV were 0.3 eV from measured ones on average, and anion vacancies' 0.5 eV."}, "notes": ["Charges from +4 to −2 were calculated, in a supercell of 48 atoms whose images lie 11.5 Å apart. There, at one mean-value k-point, away from Γ, VASP relaxed 26 defect structures with PBEsol, and then, with r²SCAN+rVV10, the best at each charge that the defect held. A relaxation stops, often at its first step in the second functional, once it is predicted to gain under 4 meV more in the first or 8 meV in the second, and that gain is counted. One that runs out of steps may have up to 50 meV left. The size correction (after Kumagai and Oba) uses a static permittivity of 10.0 to 10.1 by axis.", "The remaining notes are on the crystal's structure and ground state.", "r²SCAN+rVV10 puts Cu's and Ag's filled d levels too high, so such a compound's gap is typically 0.6 to 1.1 eV too narrow, and can close.", "With spin–orbit coupling a gap in r²SCAN+rVV10 is usually too narrow, so it needn't be nearer the real one than the gap without."], "caution": "Some of these results are doubtful; see the notes after them.", "values": {"host_band_gap_eV": 2.08, "stable_charges": [0, -1, -2], "transition_levels": [{"charges": "0/-1", "above_valence_band_eV": null, "below_conduction_band_eV": null}, {"charges": "-1/-2", "above_valence_band_eV": null, "below_conduction_band_eV": null}]}, "structure": {"cell": {"a": 6.202, "c": 12.129}, "sites": [["Ag", "2a", 0, 0, 0], ["Zn", "4d", 0, 0.5, 0.25], ["Al", "2b", 0, 0, 0.5], ["Te", "8i", 0.2406, 0.2406, 0.3719]], "relaxed_in": "r²SCAN+rVV10", "starting_structure": "a calculated one, made by putting other elements into a structure from the Materials Project or the Crystallography Open Database and relaxing it with the learned potential PET-OMat"}, "ground_state": {"method": "r²SCAN+rVV10", "program": "our DFT code", "energy_above_hull_meV_per_atom": 5, "magnetic_order": "none"}, "notes_on_the_results": {"notes": ["VASP then ran HSE06 on three of the defect's structures and on the perfect cell, with the atoms held. Those are the states that were stable in r²SCAN or might become so, and the hybrid hasn't tested any other charge. The valence-band top is the perfect cell's highest level, moved by r²SCAN's step from its k-point to the true top, and the gap of 2.1 eV is HSE06's by our DFT code. These values leave out spin–orbit coupling, which narrows the ground state's gap by 0.22 eV.", "A carrier is widely spread in the hybrid. In so small a cell its exchange with itself and the size correction then make its level too deep, so that isn't settled. In our tests such acceptors came out 0.15 to 0.35 eV deeper than measured.", "As the Fermi level rises through the gap, the defect's charge goes from 0 to −1, then −2. (0/−1) isn't settled, and came out 0.20 eV above the valence-band top and 1.88 eV below the conduction-band bottom. (−1/−2) isn't settled, and came out 0.56 eV above the valence-band top and 1.52 eV below the conduction-band bottom. No positive state was found to be stable in the gap.", "Counting from the valence-band top, the study from r²SCAN+rVV10's energies, in the same gap, has (0/−1) at 0.11 eV; (−1/−2) at 0.43 eV.", "At a charge of −2, its 4 nearest Te (at first 2.65 Å away) move about 0.2 Å inwards. At a charge of −1, with one unpaired electron and 50% of the atoms' spin on five Te, its 4 nearest Te (at first 2.65 Å away) move about 0.2 Å inwards. At a charge of 0, its 4 nearest Te (at first 2.65 Å away) move about 0.2 Å inwards.", "At a charge of 0 and −1 a carrier has a wide orbital, which in so small a cell gains up to 0.09 eV too much by exchange with itself, so it may be bound that much less.", "At a charge of +1 and 0 at least one starting structure didn't settle, or rearranged the whole cell, and is left out. At a charge of 0 or above, the vacancy's holes can bond the anions around it in many ways. So further starting structures brought those anions together, or moved one towards the empty site. The most promising new structures, if any, were also relaxed in r²SCAN+rVV10, and count where it finds them clearly lower. A still lower one isn't ruled out.", "In r²SCAN another spin lay about as low at a charge of 0. The hybrid wasn't run with that spin, so such a charge may be more stable than it seems here."]}, "run_times": {"this_property": ["Our DFT code, r²SCAN single point, 2 runs (8 atoms): 8 s (36 k-points) and 14 s (200 k-points) on 4 vCPUs (Intel Xeon 6975P-C).", "Our DFT code, r²SCAN single point with band energies, 3 runs (8 atoms): from 8 s (36 k-points, bands at 13 k-points) to 22 s (36 k-points, bands at 49 k-points) on 4 vCPUs, summing to 38 s.", "Our DFT code, HSE06 single point with band energies (8 atoms, 75 k-points, bands at 2 k-points): 61 s on 16 vCPUs (Intel Xeon).", "Our DFT code, r²SCAN DFPT Γ-point phonons, permittivity and Born charges with their ground state (8 atoms, 75 k-points, 7×7×7 k-mesh for the density and further k-points of its own for the field's response): 3.4 min on 4 vCPUs (Intel Xeon 6975P-C).", "pydefect, finite-size charge corrections, 26 runs: 2 to 4 s each on 4 vCPUs, summing to 61 s.", "Its runs, timed or not, include those on the perfect crystal, and the semilocal search for the defect's structures."]}}